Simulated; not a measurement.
{"formula": "GeVO4", "space_group": "I4_1md", "property": "relaxed structure and formation energy", "method": {"name": "r²SCAN+U (U = 1 eV on V)", "program": "dft", "known_error": "On oxides and halides with a U in our tests, it missed measured formation enthalpies by 0.03 eV per atom and volumes by 1% on average. Its competing phases and elements may have used any of our builds. Put on one zero, their energies agreed within 0.13 meV per atom in nine of ten, but about one magnetic run in fifty ended in another state."}, "notes": ["A learned potential took the relaxation's first steps, and DFT finished it. No distortion of lower symmetry was looked for, except any that an order of spins or orbitals brings, so the crystal may be unstable against one.", "The hull is built from a list of measured and predicted phases of these elements, in the same method. Most of those were relaxed by a learned potential and then loosely by DFT, which in a few left the potential's cell as it was.", "The energies of the metals with a U, and of O₂, F₂ and Cl₂, each have a shift that is fitted to measured formation enthalpies.", "A label such as O1 counts that element's sites, in the structure's order.", "The formation energy is relative to diamond Ge, V's fitted energy and O₂'s fitted energy.", "Its gap is called direct or indirect in the zone of the magnetic cell, which is twice as large as the crystal's primitive cell and folds its bands.", "In our tests on six oxides and oxyhalides of Ti or V with one d electron, the gap in r²SCAN with a U was 0.1 to 0.7 eV too narrow in three, but about 0.8 too wide in the three whose measured gaps are only 0.1 to 0.2 eV.", "r²SCAN+U can choose the wrong magnetic order, or give one to a crystal that really has none.", "A U can give moments to a compound with one d electron that really has none, as it does the metal SrVO₃, and VO₂, whose ions really pair."], "caution": "Some of these results are doubtful; see the notes after them.", "structure": {"cell": {"a": 6.237, "c": 5.897}, "sites": [["Ge", "4a", 0, 0, 0], ["V", "4a", 0, 0, 0.4977], ["O", "8b", 0, 0.1944, 0.2452], ["O", "8b", 0, 0.1993, 0.7611]], "relaxed_in": "r²SCAN+U (U = 1 eV on V)", "before_relaxation": {"source": "a calculated one from the Alexandria database", "space_group": "I4_1md", "cell": {"a": 6.348, "c": 5.975}, "sites": [["Ge", "4a", 0, 0, 0], ["V", "4a", 0, 0, 0.4994], ["O", "8b", 0, 0.1937, 0.2454], ["O", "8b", 0, 0.1969, 0.7591]]}}, "values": {"formation_energy_eV_per_atom": -2.196, "energy_above_hull_meV_per_atom": 0, "band_gap_eV": 1.5, "gap_is_direct": false, "least_direct_gap_eV": 1.54, "density_g_per_cm3": 5.43, "volume_Å3_per_atom": 9.56, "magnetic_order": "antiferromagnetic", "kind_of_order_is_decided_in_this_method": true, "net_moment_μB_per_formula_unit": 0.0, "dimensions_of_bonding": 3, "is_polar": true, "nearest_neighbours_Å": {"Ge–O": 1.88, "V–O": 1.88}, "neighbours": {"Ge": "6 O (2 at 1.88, 2 at 1.89 and 2 at 1.91 Å) [GeO₆ octahedron, angles 80 to 99°]", "V": "6 O (2 at 1.88, 2 at 1.92 and 2 at 1.99 Å) [VO₆ octahedron, angles 77 to 102°]", "O1": "2 Ge at 1.89 and 1.91 Å and 1 V at 1.92 Å", "O2": "2 V at 1.88 and 1.99 Å and 1 Ge at 1.88 Å"}, "shortest_distances_of_other_pairs_Å": {"Ge–V": 2.93, "Ge–Ge": 3.45, "V–V": 3.45}, "lowest_mixture_of_other_formulas": [{"formula": "Ge2VO6", "space_group": "P4_2/mnm", "share_of_atoms": 0.75, "formation_energy_eV_per_atom": -2.104, "structure_is_from": "our own calculations"}, {"formula": "VO2", "space_group": "P2_1/c", "share_of_atoms": 0.25, "formation_energy_eV_per_atom": -2.465, "structure_is_from": "our own calculations"}], "energy_above_that_mixture_meV_per_atom": -1}, "notes_on_the_results": {"notes": ["Through its 6 O, Ge shares edges with 2 V, and corners with 4 Ge (Ge–O–Ge 131°) and 4 V. Through its 6 O, V shares edges with 2 Ge, and corners with 4 Ge and 4 V (V–O–V 126°).", "Another structure of this formula, one built by analogy in space group Cmmm, lies 7 meV per atom above the crystal.", "Occupations of the d shells' natural orbitals, out of 1 for each spin, with U = 1 eV on V: V, majority 0.98, 0.36, 0.30, 0.24, 0.22 and minority 0.31, 0.29, 0.19, 0.17, 0.06.", "The electrons with a U may settle in several states, and this is the lowest that a search found in this cell."]}, "run_times": {"relaxation_and_ground_state": ["The learned potential PET-OMat, first guess at the structure, which DFT may not use (12 atoms): 9 s on 4 vCPUs (Intel Xeon).", "r²SCAN+U single point, 13 runs: from 7 s (12 atoms, 72 k-points, spin-polarised) to 31 s (24 atoms, 48 k-points, spin-polarised, light settings) on 4 vCPUs, summing to 3.1 min.", "r²SCAN+U single point, 3 runs (24 atoms, spin-polarised): from 10 s (64 k-points, light settings) to 26 s (180 k-points) on 16 vCPUs, summing to 46 s.", "r²SCAN+U search for the lowest filling of the orbitals, 2 runs (spin-polarised, light settings): 9 s (12 atoms, 3×3×3 k-mesh) and 19 s (24 atoms, 16 k-points) on 4 vCPUs.", "r²SCAN+U relaxation (12 atoms, 72 k-points, spin-polarised, 7 steps): 34 s on 4 vCPUs (Intel Xeon Platinum 8488C).", "r²SCAN+U single point with band energies (24 atoms, 180 k-points, bands at 88 k-points, spin-polarised): 5 s on one H100 GPU.", "r²SCAN+U single point with band energies (24 atoms, 180 k-points, bands at 32 k-points, spin-polarised): 22 s on 16 vCPUs (AMD EPYC).", "Together these used 35 vCPU-minutes and 5 s of an H100."]}}